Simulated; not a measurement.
{"formula": "V4Ni5", "space_group": "I4/mmm", "property": "electric field gradients and quadrupole couplings", "method": {"name": "r²SCAN", "program": "our DFT code", "known_error": "In our tests on 74 crystals, none a known magnet or with a U, 83 quadrupole couplings lay typically 10% from the measured ones, but small ones can be far off, and in four salts with nearly degenerate d orbitals Fe's Mössbauer splittings were mostly 1.6 to 3 times too large."}, "notes": ["The gradients are for atoms at rest. Vzz is the tensor's principal value of largest size. A coupling is the size of eQVzz/h, for the isotope's tabulated quadrupole moment Q (Stone, IAEA, INDC(NDS)-0833, 2021). A site's number counts its element's sites in the structure's order.", "The remaining notes are on the crystal's structure and ground state.", "r²SCAN can give a metal moments that are too large, or that the real one lacks, and can choose the wrong order."], "caution": "Some of these results are doubtful; see the notes after them.", "values": {"sites": {"V": {"Vzz_1e21_V_per_m2": 0.92, "asymmetry": 0.44, "Vzz_axis": "at right angles to c", "isotope": "51V", "quadrupole_coupling_size_MHz": 1.16, "highest_NQR_line_MHz": 0.243}, "Ni1": {"Vzz_1e21_V_per_m2": -0.92, "asymmetry": 0.07, "isotope": "61Ni", "quadrupole_coupling_size_MHz": 3.61, "highest_NQR_line_MHz": 1.81}, "Ni2": {"Vzz_1e21_V_per_m2": -1.24, "asymmetry": 0.08, "isotope": "61Ni", "quadrupole_coupling_size_MHz": 4.86, "highest_NQR_line_MHz": 2.43}}}, "structure": {"cell": {"a": 7.854, "c": 3.386}, "sites": [["V", "8i", 0.3254, 0, 0], ["Ni", "2a", 0, 0, 0], ["Ni", "8h", 0.3365, 0.3365, 0]], "relaxed_in": "r²SCAN", "starting_structure": "a calculated one from the Alexandria database"}, "ground_state": {"method": "r²SCAN", "program": "our DFT code", "energy_above_hull_meV_per_atom": 85, "magnetic_order": "antiferromagnetic"}, "notes_on_the_results": {"notes": ["By Löwdin's projections, V's d orbitals hold 4.00 electrons, and dxy + dx²−y² − (dxz + dyz)/2 − dz² is +0.04, with z along the axis of Vzz. These counts move charge from anions to cations, so they compare only between sites with like neighbours, and to about 0.03 electron. A positive imbalance makes Vzz more positive, but uneven p orbitals, which aren't counted, often outweigh it.", "The gradient at Ni1 and Ni2 is less sure than the known error says. In our repeats of gradients over 0.3 × 10²¹ V/m² that passed our other checks, our DFT code's and VASP's sizes differed by over a quarter at 17 of 48 sites of Ni and 12 of 44 of Ir, against 4% of all others.", "At Ni1 and Ni2, a coarser mesh of k-points may change the gradient by up to a quarter, or by 0.04 × 10²¹ V/m² where it is small.", "The gradients are those of the magnetic state, whose order, uneven filling of the orbitals or slight distortion can give a site a gradient or an asymmetry that the structure's symmetry forbids. Where it makes a site's atoms differ, the largest is given. Vzz runs from −1.24 to −1.12 at Ni2. An NQR line leaves out the hyperfine field of that order, which would split it."]}, "run_times": {"this_property": ["Our DFT code, r²SCAN single point with electric field gradients, 2 runs (9 atoms, spin-polarised): 2.4 min (2,187 k-points) and 4.1 min (3,993 k-points) on 16 vCPUs (AMD EPYC).", "Our DFT code, r²SCAN single point (9 atoms, 900 k-points, spin-polarised): 96 s on 16 vCPUs (AMD EPYC).", "Together these used 2.2 vCPU-hours."]}}